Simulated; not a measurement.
{"material": "Cd(0001) on ZrO₂(110) (polar orthorhombic hafnia structure)", "family": "metal films on oxides and halides", "design": {"metal": "Cd(0001)", "substrate": "o-ZrO2(110)"}, "interface": "Cd(0001) on ZrO₂(110) (polar orthorhombic hafnia structure)", "metal_structure": "hcp", "model": "A clean film on a clean face, at 0 K. It is strained to a common cell with at least six of its atoms to a layer, and never to a smaller one or a multiple of that, even where the two lattices match, so it usually meets the face at many different sites. The work of adhesion is the work to part them, or twice the metal's surface energy if that is less. The contact angle follows from it by the Young–Dupré equation.", "method": "r²SCAN+rVV10 with PAW at 450 eV, in the DFT code. The learned potential PET-MAD searched for the face's reconstruction and the film's placing, and DFT relaxed the lowest that it found, with the ceramic's lower half held and the film's outer layers rigid. There is no dipole correction. Each material's crystal and surface energy, and an insulator's band edges, were calculated once beforehand, and aren't among this design's timed runs.", "check_against_measurements": {"summary": "The work of adhesion was compared with published wetting, mostly read at second hand (Harding 1970, Ogino 1973, Li 1992, Gladkikh 2015, and others). Nearly all is of liquid drops, whose works were divided by 0.78, the median ratio of the liquids' measured tensions to the calculated surface energies. On 46 pairs, changes were 0.73 J/m² off, against 0.84 for predicting none, but changes of substrate alone were no better than predicting none, and Fe, Co and Ni on silica came out about 1 J/m² too low. So the least change is supported only for a change of metal. A single contact angle, fitted to all pairs, does better, at 0.60. Pairs that reacted in the laboratory were left out, though some are allowed here, such as Ti on MgO. The angle was not scored, and the height and the barrier are unchecked. Three pairs that were found later, on Y₂O₃ and BaTiO₃, were missed by 0.4 to 0.6 J/m², and leave those figures nearly as they are. Only 16 of the listed crystals were compared, so the rest are unchecked, as are films of Sb, Bi and compounds.", "properties": {"work of adhesion": {"bar": "missed, with an error in a change of 0.73 J/m² where at most 0.45 was allowed, and 73% of signs right where 80% were needed", "least_change_taken_as_resolved": "0.8 J/m²"}}, "failed": {"a work of adhesion's change between two substrates": "an error in a change of 0.68 J/m², against a bar of 0.45 and 0.60 for predicting no change"}}, "work_of_adhesion_J_per_m2": 0.79, "work_to_part_J_per_m2": 0.79, "work_to_part_before_sides_relax_J_per_m2": 0.95, "work_to_part_by_PET_MAD_J_per_m2": 0.48, "given_back_as_sides_relax_J_per_m2": {"film": 0.09, "ceramic": 0.07}, "contact_angle_degrees": 44, "metal_surface_energy_J_per_m2": 0.46, "ceramic_surface_energy_mean_of_both_faces_J_per_m2": 1.87, "first_layer_above_highest_ceramic_atom_angstrom": 2.59, "first_layer_to_nearest_ceramic_atom": {"Cd–O": {"least_angstrom": 2.32, "mean_angstrom": 3.01, "film_atoms": 10, "film_atoms_near_the_least": 4, "near_means_within_angstrom": 0.35}, "Cd–Zr": {"least_angstrom": 3.32, "mean_angstrom": 3.47, "film_atoms": 10, "film_atoms_near_the_least": 9, "near_means_within_angstrom": 0.35}}, "in_the_top_angstrom_of_a_cell_of_the_bare_face": "4 O and 2 Zr", "area_angstrom2": 74.3, "film_principal_strains": [-0.0113, -0.0154], "angle_as_laid_between_film_shortest_in_plane_bond_and_face_shortest_repeat_degrees": 29.9, "k_mesh": [5, 2, 1], "electron_barrier_with_HSE06_edges_eV": 1.96, "ceramic_HSE06_gap_on_its_mesh_eV": 5.52, "barrier_range_over_the_middle_atoms_eV": 0.28, "barrier_definition": "The bulk's HSE06 conduction edge, lined up on the electrostatic potential at the slab's middle atoms, less the slab's r²SCAN+rVV10 Fermi level. The range is the span of those atoms' line-ups. That span is between single sites of a thin, relaxed slab, and isn't the mean's error. In 173 test designs the innermost atoms alone moved the mean by at most about 0.25 eV.", "bulk_HSE06_and_r2SCAN_edges_seconds_on_16_CPUs": 137, "crystals": ["ZrO₂ is indexed in Pca21, with a = 5.271 Å, b = 5.061 Å, c = 5.084 Å, as DFT relaxed it. It started from the Materials Project's entry mp-556605, which PET-MAD relaxed first."], "structure_relaxed_by_PET_MAD": {"cell_angstrom": [[0.0, 5.084, 0.0], [-14.615, 0.0, 0.0], [0.0, 0.0, 31.901]], "elements": ["O", "O", "O", "O", "O", "O", "Zr", "Zr", "Zr", "Zr", "O", "O", "O", "O", "Zr", "Zr", "Zr", "Zr", "O", "O", "O", "O", "O", "O", "O", "O", "O", "O", "O", "O", "Zr", "Zr", "Zr", "Zr", "O", "O", "O", "O", "Zr", "Zr", "Zr", "Zr", "O", "O", "O", "O", "O", "O", "O", "O", "O", "O", "O", "O", "Zr", "Zr", "Zr", "Zr", "O", "O", "O", "O", "Zr", "Zr", "Zr", "Zr", "O", "O", "O", "O", "O", "O", "Cd", "Cd", "Cd", "Cd", "Cd", "Cd", "Cd", "Cd", "Cd", "Cd", "Cd", "Cd", "Cd", "Cd", "Cd", "Cd", "Cd", "Cd", "Cd", "Cd", "Cd", "Cd", "Cd", "Cd", "Cd", "Cd", "Cd", "Cd", "Cd", "Cd", "Cd", "Cd", "Cd", "Cd", "Cd", "Cd", "Cd", "Cd", "Cd", "Cd"], "positions_angstrom": [[-2.486, 1.207, 5.5], [-9.794, 1.207, 5.5], [-6.895, 3.432, 5.522], [-14.202, 3.432, 5.522], [-2.376, 3.839, 5.686], [-9.684, 3.839, 5.686], [-4.077, 0.016, 5.941], [-11.385, 0.016, 5.941], [-0.707, 5.009, 5.969], [-8.015, 5.009, 5.969], [-5.995, 0.846, 6.035], [-13.302, 0.846, 6.035], [-4.48, 3.279, 6.818], [-11.787, 3.279, 6.818], [-2.503, 2.534, 7.251], [-9.81, 2.534, 7.251], [-6.332, 2.565, 7.267], [-13.64, 2.565, 7.267], [-0.806, 1.271, 7.598], [-8.114, 1.271, 7.598], [-3.681, 0.742, 7.717], [-10.989, 0.742, 7.717], [-0.748, 3.832, 7.718], [-8.056, 3.832, 7.718], [-5.965, 1.264, 9.092], [-13.272, 1.264, 9.092], [-3.103, 3.255, 9.13], [-10.411, 3.255, 9.13], [-5.863, 3.813, 9.201], [-13.171, 3.813, 9.201], [-0.378, 0.022, 9.422], [-7.686, 0.022, 9.422], [-4.197, 5.067, 9.591], [-11.505, 5.067, 9.591], [-2.206, 0.711, 10.001], [-9.514, 0.711, 10.001], [-0.687, 3.262, 10.499], [-7.995, 3.262, 10.49], [-6.021, 2.533, 10.875], [-13.328, 2.531, 10.876], [-2.523, 2.552, 11.029], [-9.829, 2.558, 11.024], [-4.36, 1.26, 11.27], [-11.664, 1.259, 11.279], [-7.108, 0.725, 11.338], [-14.421, 0.719, 11.349], [-4.244, 3.8, 11.375], [-11.562, 3.799, 11.375], [-2.201, 1.272, 12.764], [-9.473, 1.299, 12.751], [-6.534, 3.297, 12.77], [-13.847, 3.259, 12.788], [-2.096, 3.797, 12.873], [-9.406, 3.82, 12.851], [-3.898, 0.003, 13.129], [-11.182, 0.013, 13.132], [-0.398, 5.047, 13.179], [-7.703, 5.073, 13.173], [-5.715, 0.738, 13.684], [-13.014, 0.69, 13.693], [-4.209, 3.349, 14.373], [-11.511, 3.32, 14.366], [-2.21, 2.464, 14.516], [-9.515, 2.506, 14.506], [-6.124, 2.557, 14.596], [-13.429, 2.498, 14.586], [-0.541, 1.265, 14.736], [-7.837, 1.289, 14.775], [-3.318, 0.817, 14.988], [-10.551, 0.794, 14.952], [-0.472, 3.713, 14.996], [-7.785, 3.761, 14.959], [-1.653, 0.95, 18.024], [-0.238, 3.562, 17.419], [-4.467, 0.648, 16.965], [-3.082, 3.419, 18.085], [-7.452, 0.541, 17.094], [-5.947, 3.105, 17.899], [-10.422, 0.677, 17.236], [-9.007, 3.135, 17.972], [-13.332, 0.921, 17.936], [-11.92, 3.373, 17.69], [-3.106, 1.764, 20.774], [-1.61, 4.322, 20.822], [-6.027, 1.748, 20.838], [-4.581, 4.318, 20.606], [-8.907, 1.756, 20.885], [-7.465, 4.353, 20.213], [-11.808, 1.778, 20.581], [-10.365, 4.319, 20.66], [-0.137, 1.798, 20.741], [-13.29, 4.319, 20.692], [-1.609, 0.928, 23.615], [-0.148, 3.47, 23.615], [-4.532, 0.928, 23.615], [-3.071, 3.47, 23.615], [-7.456, 0.928, 23.615], [-5.994, 3.47, 23.615], [-10.378, 0.928, 23.615], [-8.917, 3.47, 23.615], [-13.302, 0.928, 23.615], [-11.84, 3.47, 23.615], [-3.071, 1.775, 26.4], [-1.609, 4.317, 26.4], [-5.994, 1.775, 26.4], [-4.532, 4.317, 26.4], [-8.917, 1.775, 26.4], [-7.455, 4.317, 26.4], [-11.84, 1.775, 26.4], [-10.378, 4.317, 26.4], [-0.148, 1.775, 26.4], [-13.302, 4.317, 26.4]]}, "structure_relaxed_by_DFT": {"cell_angstrom": [[0.0, 5.084, 0.0], [-14.615, 0.0, 0.0], [0.0, 0.0, 31.901]], "elements": ["O", "O", "O", "O", "O", "O", "Zr", "Zr", "Zr", "Zr", "O", "O", "O", "O", "Zr", "Zr", "Zr", "Zr", "O", "O", "O", "O", "O", "O", "O", "O", "O", "O", "O", "O", "Zr", "Zr", "Zr", "Zr", "O", "O", "O", "O", "Zr", "Zr", "Zr", "Zr", "O", "O", "O", "O", "O", "O", "O", "O", "O", "O", "O", "O", "Zr", "Zr", "Zr", "Zr", "O", "O", "O", "O", "Zr", "Zr", "Zr", "Zr", "O", "O", "O", "O", "O", "O", "Cd", "Cd", "Cd", "Cd", "Cd", "Cd", "Cd", "Cd", "Cd", "Cd", "Cd", "Cd", "Cd", "Cd", "Cd", "Cd", "Cd", "Cd", "Cd", "Cd", "Cd", "Cd", "Cd", "Cd", "Cd", "Cd", "Cd", "Cd", "Cd", "Cd", "Cd", "Cd", "Cd", "Cd", "Cd", "Cd", "Cd", "Cd", "Cd", "Cd"], "positions_angstrom": [[-2.486, 1.207, 5.5], [-9.794, 1.207, 5.5], [-6.895, 3.432, 5.522], [-14.202, 3.432, 5.522], [-2.376, 3.839, 5.686], [-9.684, 3.839, 5.686], [-4.077, 0.016, 5.941], [-11.385, 0.016, 5.941], [-0.707, 5.009, 5.969], [-8.015, 5.009, 5.969], [-5.995, 0.846, 6.035], [-13.302, 0.846, 6.035], [-4.48, 3.279, 6.818], [-11.787, 3.279, 6.818], [-2.503, 2.534, 7.251], [-9.81, 2.534, 7.251], [-6.332, 2.565, 7.267], [-13.64, 2.565, 7.267], [-0.806, 1.271, 7.598], [-8.114, 1.271, 7.598], [-3.681, 0.742, 7.717], [-10.989, 0.742, 7.717], [-0.748, 3.832, 7.718], [-8.056, 3.832, 7.718], [-5.965, 1.264, 9.092], [-13.272, 1.264, 9.092], [-3.103, 3.255, 9.13], [-10.411, 3.255, 9.13], [-5.863, 3.813, 9.201], [-13.171, 3.813, 9.201], [-0.378, 0.022, 9.422], [-7.686, 0.022, 9.422], [-4.197, 5.067, 9.591], [-11.505, 5.067, 9.591], [-2.206, 0.711, 10.001], [-9.514, 0.711, 10.001], [-0.691, 3.26, 10.481], [-8.0, 3.256, 10.467], [-6.026, 2.533, 10.883], [-13.334, 2.534, 10.892], [-2.523, 2.553, 11.049], [-9.831, 2.562, 11.039], [-4.363, 1.268, 11.254], [-11.667, 1.267, 11.266], [-7.113, 0.723, 11.322], [-14.424, 0.718, 11.339], [-4.234, 3.804, 11.361], [-11.556, 3.806, 11.363], [-2.203, 1.27, 12.757], [-9.474, 1.301, 12.743], [-6.511, 3.315, 12.749], [-13.824, 3.272, 12.777], [-2.088, 3.797, 12.874], [-9.403, 3.822, 12.835], [-3.907, 0.008, 13.144], [-11.191, 0.012, 13.148], [-0.398, 5.051, 13.195], [-7.71, 5.085, 13.19], [-5.733, 0.759, 13.657], [-13.024, 0.707, 13.691], [-4.21, 3.368, 14.351], [-11.509, 3.337, 14.356], [-2.22, 2.476, 14.53], [-9.515, 2.52, 14.507], [-6.124, 2.566, 14.576], [-13.424, 2.502, 14.594], [-0.555, 1.276, 14.738], [-7.838, 1.304, 14.78], [-3.366, 0.847, 14.96], [-10.566, 0.813, 14.933], [-0.444, 3.728, 14.974], [-7.774, 3.774, 14.91], [-1.612, 0.903, 17.834], [-0.179, 3.529, 17.434], [-4.446, 0.752, 17.045], [-3.059, 3.378, 17.85], [-7.428, 0.723, 17.215], [-5.946, 3.307, 17.812], [-10.379, 0.786, 17.248], [-8.904, 3.312, 17.8], [-13.298, 0.933, 17.758], [-11.837, 3.423, 17.631], [-3.083, 1.754, 20.56], [-1.602, 4.294, 20.581], [-6.0, 1.738, 20.579], [-4.53, 4.316, 20.4], [-8.911, 1.726, 20.569], [-7.455, 4.3, 20.353], [-11.815, 1.748, 20.444], [-10.378, 4.291, 20.475], [-0.133, 1.766, 20.493], [-13.292, 4.284, 20.517], [-1.606, 0.9, 23.3], [-0.145, 3.442, 23.3], [-4.529, 0.9, 23.3], [-3.068, 3.442, 23.3], [-7.452, 0.9, 23.3], [-5.991, 3.442, 23.3], [-10.375, 0.9, 23.3], [-8.914, 3.442, 23.3], [-13.298, 0.9, 23.3], [-11.837, 3.442, 23.3], [-3.068, 1.747, 26.086], [-1.606, 4.289, 26.086], [-5.991, 1.747, 26.086], [-4.529, 4.289, 26.086], [-8.914, 1.747, 26.086], [-7.452, 4.289, 26.086], [-11.837, 1.747, 26.086], [-10.375, 4.289, 26.086], [-0.145, 1.747, 26.086], [-13.298, 4.289, 26.086]]}, "run_times": ["search of a film's placings with PET-MAD (112 atoms): 143 s on 16 vCPUs (AMD EPYC).", "r²SCAN+rVV10 relaxation of a slab, 5 runs (40 to 112 atoms): 55 to 395 s each on 16 vCPUs (AMD EPYC, Intel Xeon).", "r²SCAN+rVV10 levels of a slab (112 atoms): 114 s on 16 vCPUs (AMD EPYC)."]}